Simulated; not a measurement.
{"formula": "BaCu2AlS4", "space_group": "I222", "property": "magnetic ground state among collinear orders", "method": {"name": "r²SCAN", "program": "dft", "known_error": "On metals with no moment on V to Ni or in an f shell in our tests, it told rightly whether a magnet has a net moment or is an antiferromagnet in 4 of 7, gave moments to 7 of 18 that have no magnetic order, and made weak magnets' moments several times too large. Its competing phases and elements may have used any of our builds. Put on one zero, their energies agreed within 0.13 meV per atom in nine of ten, but about one magnetic run in fifty ended in another state."}, "notes": ["The moments are spins alone, and a site's is that within a sphere whose radius is about 0.4 of its atom's shortest bond."], "caution": "Some of these results are doubtful; see the notes after them.", "values": {"magnetic_order": "antiferromagnetic", "kind_of_order_is_decided_in_this_method": false, "net_moment_μB_per_formula_unit": 0.0, "site_moments_μB": {"Cu": [0.19, -0.19]}, "list_of_orders": [{"order": "the ground state's order (spins opposed in all of the Cu–Cu pairs at 4.96 Å and none at 6.26 Å)", "energy_meV_per_magnetic_atom": -4.4}, {"order": "parallel spins", "energy_meV_per_magnetic_atom": 0}, {"order": "spins opposed in half of the Cu–Cu pairs at 4.96 Å and all at 6.26 Å", "energy_meV_per_magnetic_atom": 2.5}, {"order": "spins opposed in half of the Cu–Cu pairs at 4.96 Å and none at 6.26 Å", "energy_meV_per_magnetic_atom": 4.6}]}, "structure": {"cell": {"a": 6.259, "b": 7.127, "c": 7.968}, "sites": [["Ba", "2a", 0, 0, 0], ["Cu", "4j", 0, 0.5, 0.1593], ["Al", "2c", 0, 0, 0.5], ["S", "8k", 0.2149, 0.1784, 0.3382]], "relaxed_in": "r²SCAN", "starting_structure": "a calculated one from the Alexandria database"}, "ground_state": {"method": "r²SCAN", "program": "dft", "energy_above_hull_meV_per_atom": 78}, "notes_on_the_results": {"notes": ["By their coarse meshes of k-points, the list's energies can be several meV off.", "The magnetic order is undecided, since the lowest states are too close to rank with confidence. One of them has a net moment of 0.7 μB per formula unit, and the values are for another. Spins are parallel out to 2.54 Å, and opposed in all of the Cu–Cu pairs at 4.96 Å and in none at 5.43 Å. The spins form alternating (010) layers, 3.6 Å apart. DFT often gives a metal weak moments that the real one lacks, so this one's may not be real.", "This is the lowest state found from nine collinear starts. The list's distances and energies, per Cu, are from rougher runs with fewer k-points, on the structure relaxed from parallel spins. With the full k-points, and relaxed only where that promised a gain, this state lies 3.6 meV per Cu below parallel spins. Relaxing this order promised next to no gain, so its structure is the one to which the parallel start relaxed. The list leaves out the state without moments, which lies at +7.5.", "The ground state's bands, in r²SCAN, touch or overlap only slightly, and that functional can close a real gap."]}}